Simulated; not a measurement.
{"property": "XPS core-level shifts at a defect", "host": "germanium", "formula": "Ge", "space_group": "Fd-3m", "defect": "an interstitial F", "symbol": "F_i(-1)", "charge": -1, "series": ["Core-level shifts of the host's atoms around an interstitial guest in germanium"], "method": "Every value is calculated by DFT, and not measured, in the plane-wave PAW program VASP 6.6.1. The cell has 216 sites, on the measured lattice (at 298 K, doi:10.1107/S0021889875010965), with one mean-value k-point, a cutoff of 410 eV, a finer grid for the density than usual and the PAW files F and Ge_GW. The Ge that gets a hole has Ge_d_GW instead, whose d shell is in the valence, both with the hole and without, but not in the relaxation or the table of atoms. The start is the lowest state of this charge in an earlier search of many sites, shapes and spins, in r²SCAN and HSE06. Its relaxation is in the meta-GGA r²SCAN, as a closed shell. That state's bonds, charges and core levels are used to choose at most three atoms, within 5.5 Å of the defect. On that structure, r²SCAN, the screened hybrid HSE06 and the GGA PBEsol give each one's binding energy as the difference of two total energies (ΔSCF), without and with a whole core hole. Its electron leaves the cell, the valence electrons relax, and the atoms and the other core electrons are held. The hole has no spin, and there is no spin–orbit coupling. Such an energy holds a constant of the PAW file, so only its shift is given, from a reference in the same supercell. Our own code aligns each cell with the perfect one by its far atoms' core levels, and takes out the potential of a charged defect's images, as Kumagai and Oba's point charges (Phys. Rev. B 89, 195205) in the crystal's calculated static permittivity. Bader charges are from critic2, with the smooth valence density summed in the whole density's basins, so they can differ from all-electron ones. The warm-ups start from neutral atoms' density, which in a charged cell draws a harmless warning from VASP's mixer (BRMIX).", "definitions": "A positive shift is to a higher binding energy. It's that between two peaks of one sample, with one Fermi level, in the limit of few defects. A defect that moves the Fermi level also moves all the peaks together, which isn't counted. A charged defect's own potential is counted, with no screening by free carriers or by a nearby defect of the other sign. The initial-state part is from the Kohn–Sham core level in the ground state, and the screening part is the rest, which is negative where the electrons screen the hole better than at the reference. The final state is the one that an SCF with a closed shell reached, and there are no satellites, widths or intensities. Few atoms lie beside a dilute defect, so a shift doesn't show that its peak could be seen. A small v is a vacancy.", "lab_check": "This method missed its lab check, whose mark was a mean miss of 25%. On 36 shifts of a host's atom with one or two known bonds changed, r²SCAN's mean miss was 0.63 eV, or 56% of the measured shifts' mean size (59% in HSE06 and 52% in PBEsol). Of the 34 that were measured at 0.3 eV or more, it gave 33 the right sign and 1 almost no shift, but it gave the smaller shift of Si–H in silicon the wrong sign. All are lines of O, C, Si, Ge or As, so no metal's line was checked, and none was measured at a lone defect in a bulk crystal. They are of the same bond at a surface, at an interface or in a film, where its strain, screening and charge differ. Our shift was too large in 13 of the 14 where our defect was charged (mostly O–H), and too small in 15 of the 22 where it was neutral. On 6 shifts between two forms of a guest, mostly in heavily doped or implanted samples, r²SCAN's mean miss was 2.55 eV (89%), with every sign right. Most of that miss is from two shifts in SiO₂ between forms of opposite charge, which it made about 2.5 times too large.", "known_error": "In our tests in r²SCAN, a cell about twice as large moved 35 shifts at 16 charged defects by a mean 0.02 eV (1.5% of their mean size) and at most 0.08, and 12 shifts at 6 neutral ones by a mean 0.04 eV (6%) and at most 0.15, at a deep defect in silicon. A cutoff of 600 eV with harder PAW files for the light elements moved 20 shifts by a mean 0.01 eV (0.7%). Like atoms' core levels in the perfect cells differ by up to 0.04 eV, and mostly by under 0.01, so a shift of under 0.1 eV means little. Searching 61 defects again, with three times the random moves, found a lower state at 7 of their 183 stable charges (4%).", "notes": ["F's own line isn't given, as this defect is the reference for F's other forms in this crystal.", "With one k-point, atoms that should be alike beside a deep defect in silicon can differ in their places and shifts, and the most shifted of them is the one given. This host's narrow gap probably gives it the same error."], "lines": [{"line": "Ge 2p", "atom": "Ge17", "which": "of the Ge at and around the defect, the one with the largest initial-state shift, which is on or near a site of its own, 4.8 Å from the nearest part of the defect", "neighbours_in_r²SCAN": "4 Ge at 2.45 to 2.47 Å", "Bader_charge_in_r²SCAN_e": -0.04, "against": "the line of Ge in the perfect crystal", "shift_eV": {"r²SCAN": -0.33, "HSE06": -0.34, "PBEsol": -0.3}, "agreement_between_methods": "The three methods agree on the sign. They span 0.04 eV, or 12% of their mean size.", "parts_in_r²SCAN_eV": {"initial_state": -0.31, "screening": -0.02}, "alignment_and_images_included_in_r²SCAN_eV": -0.13, "reference_sites_in_r²SCAN": [{"neighbours": "4 Ge at 2.45 Å", "Bader_charge_e": 0.0}]}], "structure_in_r²SCAN": {"shape": "One F lies between the sites, with 10 Ge at 2.37 to 2.86 Å.", "largest_force_eV_per_Å": 0.03, "triplet_above_the_closed_shell_at_this_structure_and_k_point_eV": 0.69, "nearest_and_most_shifted_atoms": {"columns": "atom, x, y and z (Å from the defect's middle), Bader charge (e), and initial-state shift (eV; Ge 2p) from its own site in the perfect crystal, or for one of the defect's own atoms from its reference. The initial-state shifts of Ge are rough here, with the d shell frozen, which has moved them by up to 0.6 eV, or more than their size", "rows": ["F1 0.000 0.000 0.000 -0.85 –", "Ge2 -1.370 -1.370 1.370 +0.20 -0.27", "Ge3 1.410 -1.386 -1.410 +0.17 -0.29", "Ge4 1.412 1.413 1.387 +0.17 -0.29", "Ge5 -1.389 1.413 -1.417 +0.17 -0.29", "Ge6 -2.845 0.014 -0.017 +0.05 -0.33", "Ge7 0.014 0.014 2.847 +0.05 -0.33", "Ge8 0.013 -2.849 -0.014 +0.05 -0.33", "Ge9 0.010 2.860 -0.014 +0.05 -0.31", "Ge10 2.864 0.011 -0.011 +0.05 -0.31", "Ge11 0.010 0.010 -2.864 +0.05 -0.31", "Ge12 -4.246 1.426 1.400 -0.01 -0.20", "Ge13 -1.401 1.428 4.246 -0.01 -0.20", "Ge14 1.429 -1.403 4.246 -0.01 -0.20", "Ge15 -4.246 -1.402 -1.430 -0.01 -0.20", "Ge16 1.428 -4.249 1.400 -0.01 -0.20", "Ge17 -2.798 -2.797 2.797 -0.04 -0.34", "Ge18 2.829 -2.806 -2.831 -0.04 -0.34", "Ge19 2.831 2.830 2.807 -0.04 -0.34", "Ge20 -2.808 2.832 -2.834 -0.04 -0.33"]}, "primitive_cell_Å": ["0.0000 2.8289 -2.8289", "-2.8285 -2.8288 0.0000", "0.0000 2.8289 2.8289"], "supercell_matrix": [[3, 6, 3], [3, 0, 3], [3, 0, -3]], "nearest_image_Å": 17}, "run_times": ["r²SCAN relaxation in VASP, with core levels and a triplet's single point (217 atoms): 2,688 s on 16 vCPUs (AMD EPYC).", "r²SCAN relaxation of the perfect cell in VASP, with core levels (216 atoms): 403 s on 16 vCPUs (AMD EPYC).", "r²SCAN single points without a core hole and with each, in VASP, from a semilocal warm-up, 2 runs (216 to 217 atoms): 1,184 to 1,753 s each on 16 vCPUs (AMD EPYC).", "HSE06 single point without a core hole, in VASP, from a semilocal warm-up, 3 runs (216 to 217 atoms): 1,335 to 3,105 s each on 16 vCPUs (AMD EPYC, Intel Xeon).", "HSE06 single point with a core hole, in VASP, from a semilocal warm-up, 2 runs (216 to 217 atoms): 1,995 to 3,147 s each on 16 vCPUs (AMD EPYC).", "PBEsol single points without a core hole and with each, in VASP, from a semilocal warm-up, 2 runs (216 to 217 atoms): 379 to 558 s each on 16 vCPUs (AMD EPYC).", "PBEsol single point without a core hole, in VASP, from a semilocal warm-up (216 atoms): 180 s on 16 vCPUs (AMD EPYC).", "r²SCAN single point in VASP, and its Bader charges in critic2, 2 runs (216 to 217 atoms): 897 to 1,195 s each on 16 vCPUs (AMD EPYC)."]}